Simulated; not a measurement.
{"material": "amorphous In₄₃Zn₃₉Sn₁₈ oxide", "nominal_atomic_percent": {"In": 17.95, "O": 58.25, "Sn": 7.52, "Zn": 16.28}, "how_its_cells_were_made": "The learned potential PET-MAD-S 1.6 cooled 6 melts of about 100 atoms (starting temperature 2800 to 3400 K) at 61 to 210 K/ps, with its pressure corrected to DFT's, to 45% of their starting temperature, and then to 300 K in a few ps. VASP, in r²SCAN+rVV10 without spin, then relaxed each glass's atoms and volume at 0 K. Springs kept the hot anions from pairing. So fast a quench leaves more disorder than a real glass has, and the composition may really crystallise or unmix.", "cell": "Number 5 of 6. One cell's values scatter about the glass's.", "atoms_in_the_cell": {"In": 18, "O": 60, "Sn": 8, "Zn": 17}, "structure": {"method": "A learned potential's quench, last relaxed in r²SCAN+rVV10 by our DFT code.", "cubic_cell_side_angstrom": 10.964, "positions_angstrom": {"In": [[4.39, 7.9, 3.01], [9.48, 10.06, 6.63], [6.99, 10.59, 4.53], [0.42, 4.6, 5.22], [2.81, 6.46, 7.73], [1.12, 10.11, 8.65], [4.1, 10.81, 5.81], [1.42, 9.18, 5.54], [8.22, 2.18, 2.1], [9.15, 0.41, 9.63], [1.04, 1.62, 3.96], [9.22, 3.92, 8.18], [10.76, 3.14, 0.3], [5.74, 5.87, 9.1], [3.87, 3.44, 6.82], [9.26, 7.4, 4.39], [1.32, 8.12, 2.6], [6.17, 5.07, 4.04]], "O": [[3.11, 1.27, 4.5], [6.19, 4.37, 10.52], [2.53, 6.33, 2.96], [5.55, 2.26, 8.02], [8.03, 9.34, 0.5], [8.71, 9.37, 4.55], [8.92, 3.84, 1.14], [6.7, 7.37, 10.21], [8.25, 3.47, 6.3], [0.37, 7.66, 4.42], [9.7, 5.33, 4.15], [5.68, 1.13, 5.15], [2.74, 2.24, 8.11], [0.26, 2.58, 5.81], [4.75, 10.49, 7.74], [10.76, 4.15, 9.47], [5.35, 10.47, 10.26], [0.35, 5.07, 1.19], [0.15, 10.76, 4.92], [7.35, 6.53, 4.95], [2.84, 7.73, 6.18], [7.56, 0.23, 2.62], [5.95, 8.92, 2.06], [0.75, 7.55, 0.62], [8.97, 7.16, 1.9], [4.02, 4.85, 8.44], [7.73, 5.58, 8.23], [6.12, 7.69, 7.71], [1.94, 3.06, 0.39], [7.15, 1.4, 0.31], [1.35, 6.81, 9.14], [8.97, 7.73, 6.78], [3.19, 8.46, 1.3], [2.21, 10.75, 6.84], [10.02, 1.24, 0.43], [9.8, 1.69, 3.46], [10.32, 5.34, 6.91], [5.95, 6.17, 2.05], [0.26, 8.84, 7.3], [8.24, 2.26, 9.0], [10.6, 0.58, 8.01], [8.32, 9.78, 8.5], [4.41, 2.24, 10.41], [5.36, 9.31, 4.88], [3.98, 7.53, 9.29], [2.42, 10.89, 10.01], [3.95, 3.56, 2.26], [8.21, 0.66, 6.01], [10.75, 9.59, 2.05], [10.75, 9.94, 10.28], [3.14, 5.45, 0.24], [5.2, 3.73, 5.35], [2.34, 4.91, 6.2], [1.79, 0.84, 2.07], [6.56, 3.36, 2.89], [4.77, 6.56, 4.57], [2.77, 9.2, 3.8], [1.3, 3.71, 3.49], [9.56, 7.28, 9.84], [4.73, 0.68, 2.07]], "Sn": [[2.21, 4.59, 1.91], [3.98, 0.76, 9.08], [6.26, 10.7, 1.09], [8.02, 7.75, 8.56], [9.91, 8.56, 0.49], [7.11, 7.55, 1.17], [2.63, 7.33, 10.76], [6.42, 2.55, 9.81]], "Zn": [[10.95, 5.89, 10.33], [5.54, 4.31, 1.37], [6.77, 2.13, 6.46], [1.15, 1.52, 7.12], [8.34, 5.5, 6.24], [0.66, 0.09, 0.75], [9.35, 2.11, 5.35], [9.79, 10.62, 3.4], [3.08, 3.78, 9.92], [4.83, 2.34, 3.78], [5.86, 7.68, 5.8], [5.25, 9.03, 8.94], [9.66, 5.19, 2.26], [3.36, 1.86, 1.17], [10.72, 7.05, 7.67], [3.25, 10.82, 2.94], [2.88, 6.24, 4.86]]}}, "density": {"method": "The volume that VASP's r²SCAN+rVV10 gave after the learned potential's quench.", "known_error": "It was 4% from the measured density (root mean square) in 45 oxide glasses and dense films.", "g_per_cm3": 6.41}, "thermal_conductivity": {"method": "Calculated by the harmonic theory of Allen and Feldman, in r²SCAN+rVV10 without spin, by our plane-wave PAW DFT code. That relaxed the cell's atoms again at its volume, to 0.003 eV/Å, and found its force constants by perturbation theory, at 500 eV and Γ. They were interpolated to 4×4×4 wavevectors, with the long-ranged forces of the Born charges. A mode's diffusivity sums its couplings to the others by the heat flux, and we gave that sum's delta function a Gaussian's standard deviation of 0.94 meV, which is four spacings of the lower half of the modes. The modes have Bose–Einstein statistics, and the structure is frozen at every temperature. Anharmonicity, the long free paths of sound waves, any electrons' heat and a film's interfaces are left out.", "known_error": "It usually reads low, and it failed its check on films. For about 55 bulk oxide glasses at room temperature, it gave a median 0.8 of the measured value, and 0.65 to 1.1 for eight in ten. About a quarter of those were measured as diffusivities, which we multiplied by our own heat capacities. For 19 oxide and nitride films the median was 0.8 too, but that range was 0.5 to 1.6, and it predicted the changes between one laboratory's films no better than assuming none. In–Zn and In–Ga–Zn oxides read 0.45 to 0.75, and no oxide of Hf or Zr could be checked. Other temperatures are nearly unchecked, and the cold values can be much lower still, as Si₃N₄'s was at 100 K.", "at_300_k_w_per_m_k": 0.807, "along_x_y_and_z_at_300_k_w_per_m_k": [0.808, 0.799, 0.816], "by_temperature_w_per_m_k": {"100 K": 0.455, "150 K": 0.597, "200 K": 0.695, "250 K": 0.761, "300 K": 0.807, "400 K": 0.863, "500 K": 0.892, "600 K": 0.91}}, "dielectric_response": {"method": "Perturbation theory in r²SCAN+rVV10 by our DFT code, on a shifted 2×2×2 mesh, with the ions' part from the harmonic modes at Γ. One soft mode can dominate that part in a cell.", "known_error": "These weren't themselves checked against measurements. In 356 oxide cells both constants were a median 2% above those of a method in VASP, whose static constant erred by about 25% against measured oxides. That one was 1.6 to 1.8 times too high for five of nine films with much La or Zr, and only 0.4 to 0.6 of the four highest measured constants, those of Nb₂O₅, SrTa₂O₆, LaLuO₃ and a bismuth borate.", "electronic_dielectric_constant": 4.42, "static_dielectric_constant": 17.3, "mean_born_charges_e": {"In": 3.23, "O": -2.11, "Sn": 3.96, "Zn": 2.17}}, "notes_on_the_results": {"remarks": ["1 of the 6 melts showed Bragg peaks at first, and ended amorphous only when cooled again, faster."]}, "run_times": ["r²SCAN+rVV10 relaxation, perturbation theory with a field and Allen–Feldman sums in our DFT code (103 atoms): 843 s on 16 vCPUs (AMD EPYC)."]}